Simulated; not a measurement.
{"title": "MeOH breaking the Si–O back bond of (*O)₂SiF₂, on α-cristobalite SiO₂(101) with 4.9 single silanols per nm² (after 1 HF)", "sort": "cleavage of a back bond", "process": "chemical etching, by neutral molecules or atoms in a vacuum, with no ions, light or solvent", "equation": "(*O)₂SiF₂ + MeOH(g) → (*O)SiF₂(OCH₃) + *OH", "notation": "A star marks an atom that is bound to the rest of the solid, a dot a dangling bond, and (g) one molecule or atom in the gas.", "surface": "α-cristobalite SiO₂(101) with 4.9 single silanols per nm². On the reacting Si atom, F took the place of OH. The surface had already been through (*O)₃SiF + HF(g) → (*O)₂SiF₂ + *OH. Each earlier step gave the lowest such product that a search found, whatever its barrier.", "molecules": ["MeOH, methanol"], "series": [{"series": "A molecule breaks one of a surface atom's bonds (the proton's relay: none; the surface: α-cristobalite SiO₂(101) with 4.9 single silanols per nm²; the site: 1; the bond: to *O (a back bond); the atom's end groups: F₂; the atom's bonds to the solid: 2; the earlier steps: 1 × HF)", "what_changes": "the etchant", "here": "MeOH"}, {"series": "A molecule breaks one of a surface atom's bonds (the etchant: MeOH; the proton's relay: none; the atom's end groups: F₂; the atom's bonds to the solid: 2; the earlier steps: 1 × HF; the kind of bond: one to the solid)", "what_changes": "the surface and its site", "here": "α-cristobalite SiO₂(101) with 4.9 single silanols per nm²; site 1; (*O)₂SiF₂; bond to *O (a back bond)"}, {"series": "A molecule breaks one of a surface atom's bonds (the etchant: MeOH; the proton's relay: none; the surface: α-cristobalite SiO₂(101) with 4.9 single silanols per nm²; the site: 1; the atom's end groups at first: F; the kind of bond: one to the solid; the earlier steps' gas: HF)", "what_changes": "the number of earlier steps on that atom", "here": "1, (*O)₂SiF₂, bond to *O (a back bond)"}], "method": {"slab": "The slab was cut from the bulk crystal, with two sheets of tetrahedra. Its lowest layers are held at the bulk's places, and their cut bonds are capped with H. Its top was annealed with the learned potential PET-MAD-S 1.6, and r²SCAN+rVV10 then chose among several forms. For this record DFT relaxed all but the 40 held atoms of the slab's 113 (Si₃₂H₁₆O₆₃F₂), in a periodic cell of 12.86 by 12.86 Å at 99° (1.63 nm²) that is 25 Å high. The cell's sides and the held atoms' places were set beforehand, with our DFT code, another plane-wave PAW code.", "dft": "Plane-wave PAW DFT in VASP 6.6.1, with a cutoff of 500 eV, the Γ point alone, Gaussian smearing of 0.01 eV and a dipole correction. Each gas is one molecule in a box, at the same cutoff. The PAW datasets are VASP's C_GW_new, F_GW_new, H_GW, O_GW_new and Si, whose projectors are applied in real space on slabs. Structures were converged on r²SCAN+rVV10's own forces, to 0.03 eV/Å unless a doubt says otherwise, by our optimiser, in which a learned potential only chooses the next point. Each energy is then a single point from a fresh start, with its total moment held at a whole number. Where a closed shell on a slab had orbitals that polarise easily, or a narrow gap, a start with opposed moments was tried too, and a triplet if that won, if the gap was narrow or, in r²SCAN+rVV10, if one atom had filled and empty levels close together. A molecule with a small gap was tried at other total moments. Other methods began from r²SCAN+rVV10's moments, and on a slab kept an open shell's total. The lowest state is given, and that search can miss a lower one. The values in HSE06-D3(BJ), rev-vdW-DF2 and RPBE are such single points on r²SCAN+rVV10's structures, and not those methods' own minima or saddles. RPBE has no dispersion term, so can put a state that dispersion binds, as it does a large adsorbed molecule, far too high. Short launches in RPBE start each run, seed its spins, and print the charges of r²SCAN+rVV10's orbitals, which they then hold still. Their energies and forces, of which VASP can warn, aren't used. HSE06's exact exchange is on VASP's coarser grid (PRECFOCK = Fast), which by an estimate puts about 1% of such cases off by 0.02 to 0.05 eV, or over 10% of a small value.", "search": "Paths were searched with the potential PET-MAD (PET-MAD-S 1.6, learned from r²SCAN without spin), with D3(BJ) added. From 2 choices of reacting atoms it relaxed 179 poses with the bonds half made, tried to climb from 26 of them to saddles, and drove the bonds from 16 other starts, and found 40 paths, repeats included. 5 of the lowest paths were then tried in DFT. The record gives one that runs downhill from the gas if there is one, and otherwise the lowest, preferring those without side reactions. Each saddle has a negative curvature in DFT, and was followed down on both sides. A lower path, or another reaction altogether, may exist. Any barrier between the gas and the path's start wasn't searched for in DFT. Beside those counts, a second search from 40 new starts, with another learned potential, offered DFT two further paths. The path that is given came from it. The lowest product was also sought by a second search, from new starts.", "clusters": "A value “on a cluster” is the slab's in HSE06-D3(BJ), plus the named method's less HSE06-D3(BJ)'s on CH8F2O3Si2, which is cut from each structure around the reacting atoms, with H on its 4 cut bonds. A gas is its own cluster. Those runs are PySCF's, all-electron and scalar-relativistic (X2C), with density fitting and no counterpoise correction. The functionals are in x2c-TZVPPall with added diffuse functions, and the VV10 and rVV10 terms are evaluated on densities that were converged without them. CCSD(T) is on restricted Hartree–Fock orbitals in x2c-TZVPPall, with a frozen core, and without the empty natural orbitals that MP2 and HSE06 hardly fill. MP2 adds those orbitals and the step to x2c-QZVPPall with diffuse functions, without extrapolating. Whatever the cluster leaves out, such as most of a molecule's binding by dispersion, stays the hybrid's. As a test of the cut, the change from r²SCAN+rVV10 to HSE06-D3(BJ) in the barrier differs by 0.01 eV between cluster and slab, or 1% of that value. In six steps of deposition, ωB97M-V's values on a cluster lay a mean 0.07 eV (6%) from its values on the whole slab in our DFT code, mostly binding more, and 0.19 eV (25%) for one adsorption.", "zero_point_terms": "They are harmonic, from the vibrations of 12 atoms at and around the reacting bonds, with all the others held. DFT's are from central differences of 0.03 Å, which soften the turning of an X–H, so that a free H₂'s or HF's reads up to about 200i cm⁻¹. "}, "known_errors": ["Where 17 saddles from the same search were set against experiments, mostly for small molecules on silicon and metals, r²SCAN+rVV10's energy from the gas was off by 0.38 eV on average (70% of their mean size), and too low in 16. Against seven measured activation energies of eliminations from silanes, halodisilanes and germanes in the gas, r²SCAN+rVV10 with zero-point terms was off by 0.18 eV on average (8%), and missed our mark on the changes between like reactions (0.28 eV off, or about 100% of their mean size). On those molecules ωB97M-V (7%) and CCSD(T) (5%) met our marks. The highest step of one atom's removal didn't predict the measured activation energies of eight whole etches of Si and SiO₂, and missed our mark. Three of those, all by halogens or their atoms, had a stage for which no path to a stable product was found, and the other five were off by 0.8 eV on average (about 80%). These checks, and any counts of repeated searches, are from calculations in our DFT code, another code. The quickest 26 of 28 steps that were searched afresh in both codes had the same sort of outcome, though in one a search found only a part of the path. Their r²SCAN+rVV10 barriers and other energies differed by a mean 0.018 eV (under 2%), and by at most 0.05 eV but for two reaction energies (0.13 and 0.28 eV), whose searches probably found different products. The other 2 weren't compared.", "In a random 44 steps with a whole barrier, a harder search from another seed moved that by a mean 0.04 eV (3%), and lowered no highest saddle by over 0.05 eV, but in two it found only a barrier 0.3 or 0.5 eV (5 or 48%) higher. Of eight with a partial or stray path, it lowered one by 1.05 eV (75% of those barriers' mean). Of 11 with no barrier, it gave a saddle in one. ", "Energies are electronic ones, extrapolated to no smearing, with no zero-point, thermal or entropy terms and no spin–orbit coupling. They hold for this slab and coverage, and the slab's size wasn't varied for this case.", "A surface that earlier steps prepared may not be in its lowest form. "], "doubts": ["Some of these results are doubtful; see the notes after them."], "reacting_bonds": {"mechanism_searched": "The reacting Si atom gains OCH₃, and the O atom from which it parts gains H.", "site_and_mechanism": "directly", "bonds_to_form": ["Si81–O115", "O85–H119"], "bonds_to_break": ["O115–H119", "Si81–O85"]}, "outcome": "One saddle was found on the path.", "values": [{"quantity": "barrier", "definition": "The energy of the saddle less that of the adsorbed complex. The path itself starts 0.69 eV above the latter, and no barrier between those two was calculated.", "eV": {"r²SCAN+rVV10": 1.21, "CCSD(T) on a cluster": 1.45, "HSE06-D3(BJ)": 1.33, "rev-vdW-DF2": 1.2, "RPBE": 1.61, "ωB97M-V on a cluster": 1.35}, "agreement": "The slab's 3 methods with dispersion span 0.13 eV, or 11% of r²SCAN+rVV10's value.", "zero_point_term_to_add_eV": {"r²SCAN+rVV10": -0.1}}, {"quantity": "saddle's energy from the gas", "definition": "The energy of the saddle less that of the reactants apart. It's negative where the saddle lies below the gas's level.", "eV": {"r²SCAN+rVV10": 0.4, "CCSD(T) on a cluster": 0.66, "HSE06-D3(BJ)": 0.54, "rev-vdW-DF2": 0.44, "RPBE": 1.22, "ωB97M-V on a cluster": 0.56}, "agreement": "The slab's 3 methods with dispersion agree on the sign, and span 0.14 eV, or 35% of r²SCAN+rVV10's value. RPBE, without dispersion, has the same sign as r²SCAN+rVV10.", "zero_point_term_to_add_eV": {"r²SCAN+rVV10": -0.04}}, {"quantity": "reverse barrier", "definition": "The energy of the saddle less that of the path's end.", "eV": {"r²SCAN+rVV10": 0.52, "CCSD(T) on a cluster": 0.68, "HSE06-D3(BJ)": 0.57, "rev-vdW-DF2": 0.47, "RPBE": 0.63, "ωB97M-V on a cluster": 0.65}, "agreement": "The slab's 3 methods with dispersion span 0.10 eV, or 19% of r²SCAN+rVV10's value.", "zero_point_term_to_add_eV": {"r²SCAN+rVV10": -0.08}}, {"quantity": "adsorption energy", "definition": "The energy of the adsorbed complex less that of the reactants apart. It's negative where the gas binds, before it reacts. Only places near the reacting sites were searched.", "eV": {"r²SCAN+rVV10": -0.81, "CCSD(T) on a cluster": -0.78, "HSE06-D3(BJ)": -0.79, "rev-vdW-DF2": -0.77, "RPBE": -0.39, "ωB97M-V on a cluster": -0.78}, "agreement": "The slab's 3 methods with dispersion agree on the sign, and span 0.04 eV, or 5% of r²SCAN+rVV10's value. RPBE, without dispersion, has the same sign as r²SCAN+rVV10.", "zero_point_term_to_add_eV": {"r²SCAN+rVV10": 0.06}}, {"quantity": "reaction energy", "definition": "The energy of the path's end less that of the reactants apart. It's negative where the step releases energy. The product is the minimum in which this path ends, and may not be the lowest.", "eV": {"r²SCAN+rVV10": -0.12, "CCSD(T) on a cluster": -0.02, "HSE06-D3(BJ)": -0.03, "rev-vdW-DF2": -0.03, "RPBE": 0.59, "ωB97M-V on a cluster": -0.09}, "agreement": "The slab's 3 methods with dispersion agree on the sign, and span 0.09 eV, or 75% of r²SCAN+rVV10's value. RPBE, without dispersion, has the opposite sign to r²SCAN+rVV10.", "zero_point_term_to_add_eV": {"r²SCAN+rVV10": 0.04}}, {"quantity": "reaction energy to the lowest product found", "definition": "The same equation's energy, to the lowest product of a separate search over sites and conformers, which a learned potential proposed and DFT relaxed. No path to that product was calculated. This case's series take this value. Its route or site: directly. In it O78 is bonded to H119 and Si54; Si81 is bonded to F111, F112, O115 and O85; O115 is bonded to C114 and Si81; H119 is bonded to O78.", "eV": {"r²SCAN+rVV10": -0.28, "HSE06-D3(BJ)": -0.23, "rev-vdW-DF2": -0.26, "RPBE": 0.15}, "agreement": "The slab's 3 methods with dispersion agree on the sign, and span 0.05 eV, or 18% of r²SCAN+rVV10's value. RPBE, without dispersion, has the opposite sign to r²SCAN+rVV10."}], "rate_constants": {"about": "log₁₀ of rates in s⁻¹ over one saddle at one site, by harmonic transition-state theory. Each takes its method's energies, and r²SCAN+rVV10's quantum vibrations of the atoms that the zero-point terms cover, with those under 50 cm⁻¹ raised to that. The spread is that of the methods with dispersion. It isn't the whole error, since tunnelling, other paths, anharmonic motion and the other atoms' entropy are left out. None is given where a barrier is too low for the theory, or from a molecule that the method binds by under 3kT. They haven't been checked against measurements, and aren't rates of growth or etching.", "tables": [{"of": "From the gas over the saddle. It's for a free site and an ideal gas at 1 Torr, and holds while adsorbed molecules mostly desorb again. None is given where they would mostly fill the site.", "rates": [{"celsius": 250, "log10_per_second": {"r²SCAN+rVV10": -2.7, "CCSD(T) on a cluster": -5.3, "HSE06-D3(BJ)": -4.1, "rev-vdW-DF2": -3.1, "RPBE": -10.6, "ωB97M-V on a cluster": -4.3}, "spread_in_decades": 2.6}, {"celsius": 600, "log10_per_second": {"r²SCAN+rVV10": -1.2, "CCSD(T) on a cluster": -2.7, "HSE06-D3(BJ)": -2.0, "rev-vdW-DF2": -1.4, "RPBE": -5.9, "ωB97M-V on a cluster": -2.1}, "spread_in_decades": 1.5}]}, {"of": "From the adsorbed complex over the saddle. The molecule can desorb instead, so this doesn't rank gases by how readily they react.", "rates": [{"celsius": 25, "log10_per_second": {"r²SCAN+rVV10": -7.1, "CCSD(T) on a cluster": -11.1, "HSE06-D3(BJ)": -9.1, "rev-vdW-DF2": -7.0, "RPBE": -13.8, "ωB97M-V on a cluster": -9.4}, "spread_in_decades": 4.1}, {"celsius": 250, "log10_per_second": {"r²SCAN+rVV10": 0.8, "CCSD(T) on a cluster": -1.4, "HSE06-D3(BJ)": -0.3, "rev-vdW-DF2": 0.9, "RPBE": -3.0, "ωB97M-V on a cluster": -0.5}, "spread_in_decades": 2.3}, {"celsius": 600, "log10_per_second": {"r²SCAN+rVV10": 5.1, "CCSD(T) on a cluster": 3.7, "HSE06-D3(BJ)": 4.4, "rev-vdW-DF2": 5.1, "RPBE": 2.8, "ωB97M-V on a cluster": 4.3}, "spread_in_decades": 1.4}]}, {"of": "Backwards from the path's end over the saddle.", "rates": [{"celsius": 25, "log10_per_second": {"r²SCAN+rVV10": 4.7, "CCSD(T) on a cluster": 1.9, "HSE06-D3(BJ)": 3.9, "rev-vdW-DF2": 5.5, "RPBE": 2.9, "ωB97M-V on a cluster": 2.4}, "spread_in_decades": 3.6}, {"celsius": 250, "log10_per_second": {"r²SCAN+rVV10": 7.8, "CCSD(T) on a cluster": 6.2, "HSE06-D3(BJ)": 7.4, "rev-vdW-DF2": 8.3, "RPBE": 6.8, "ωB97M-V on a cluster": 6.5}, "spread_in_decades": 2.1}, {"celsius": 600, "log10_per_second": {"r²SCAN+rVV10": 9.5, "CCSD(T) on a cluster": 8.5, "HSE06-D3(BJ)": 9.2, "rev-vdW-DF2": 9.8, "RPBE": 8.9, "ωB97M-V on a cluster": 8.7}, "spread_in_decades": 1.3}]}]}, "states": {"about": "All of these are r²SCAN+rVV10's, unless a key names another method. An atom's number is its place in the cell, and a bonded neighbour is any atom within about 1.3 times the sum of the covalent radii, which at a saddle can be a mere contact. Energies count from the surface before the step, with any arriving gas far away. An imaginary wavenumber is from DFT's curvature along a direction that the optimiser's model gave, so its size is roughly a lower limit. Stiff vibrations are the harmonic ones above 1300 cm⁻¹, of the atoms around the reacting bonds alone. A slab's gap and edges are those of the whole thin slab at its k-points, surface states and underside included, so they aren't the material's own. Where a molecule has no bound empty level, its LUMO is a state of its box. The dipole is the whole cell's, and is positive where its positive end is on top. Bader's charges are from VASP's smooth valence density, in basins that critic2 found, and in tests lay up to 0.23 e from those of our DFT code (about 6% of Si's, and 10% of H's). ", "in_order": [{"state": "the surface before the step", "is": "a minimum", "lengths_Å": {"Si81–O85": 1.6}, "bonded_neighbours_Å": {"Si81": "F112 1.57, F111 1.58, O85 1.60, O78 1.60", "O85": "Si81 1.60, Si61 1.61"}, "bader_charges_e": {"Si81": 3.28, "O85": -1.62}, "gap_eV": {"r²SCAN+rVV10": 6.62, "HSE06-D3(BJ)": 7.72}, "band_edges_from_the_vacuum_eV": {"r²SCAN+rVV10": {"highest_filled": -8.2, "lowest_empty": -1.59}, "HSE06-D3(BJ)": {"highest_filled": -9.16, "lowest_empty": -1.44}}, "dipole_e_Å": -0.18, "angles_deg": {"Si81–O85–Si61": 159}}, {"state": "the arriving gas", "is": "a molecule of CH₄O", "lengths_Å": {"O115–H119": 0.96}, "stiff_vibrations_per_cm": [1369, 1464, 1487, 1501, 2985, 3039, 3116, 3801], "bonded_neighbours_Å": {"O115": "H119 0.96, C114 1.42", "H119": "O115 0.96"}, "bader_charges_e": {"O115": -1.17, "H119": 0.61}, "homo_lumo_gap_eV": {"r²SCAN+rVV10": 6.37, "HSE06-D3(BJ)": 7.04}}, {"state": "the adsorbed complex", "is": "a minimum off the path, the lowest that was found with the gas whole, which may lie at another site", "energy_eV": -0.81, "lengths_Å": {"O115–H119": 0.98, "O115–H110": 1.75, "O115–H103": 1.78}, "stiff_vibrations_per_cm": [1432, 1468, 1484, 1503, 3018, 3093, 3127, 3431], "bonded_neighbours_Å": {"H103": "O99 0.98", "H110": "O107 0.98", "O115": "H119 0.98, C114 1.43", "H119": "O115 0.98"}, "bader_charges_e": {"H103": 0.69, "H110": 0.71, "O115": -1.23, "H119": 0.68, "sum over the atoms from the gas": 0.03}, "gap_eV": {"r²SCAN+rVV10": 6.38, "HSE06-D3(BJ)": 7.45}, "dipole_e_Å": 0.11}, {"state": "the path's start", "is": "a minimum", "energy_eV": -0.12, "lengths_Å": {"Si81–O115": 1.83, "O85–H119": 2.1, "O115–H119": 0.98, "Si81–O85": 1.69}}, {"state": "the saddle", "is": "a saddle", "energy_eV": 0.4, "lengths_Å": {"Si81–O115": 1.72, "O85–H119": 1.23, "O115–H119": 1.2, "Si81–O85": 1.87}, "angles_deg": {"H119–O115–Si81": 84, "O85–Si81–O115": 74, "O115–H119–O85": 125, "Si81–O85–H119": 77}, "imaginary_wavenumber_per_cm": 1058, "stiff_vibrations_per_cm": [1461, 1478, 1486, 2005, 3054, 3150, 3166], "bonded_neighbours_Å": {"Si81": "F111 1.59, F112 1.67, O78 1.61, O115 1.72, O85 1.87", "O85": "H119 1.23, Si61 1.63, Si81 1.87", "O115": "H119 1.20, C114 1.44, Si81 1.72", "H119": "O115 1.20, O85 1.23"}, "bader_charges_e": {"Si81": 3.27, "O85": -1.54, "O115": -1.34, "H119": 0.66, "sum over the atoms from the gas": -0.03}, "gap_eV": {"r²SCAN+rVV10": 6.58, "HSE06-D3(BJ)": 7.66}, "dipole_e_Å": 0.06}, {"state": "the path's end", "is": "a minimum", "energy_eV": -0.12, "lengths_Å": {"Si81–O115": 1.61, "O85–H119": 0.97, "O115–H119": 2.21, "Si81–O85": 2.48}, "stiff_vibrations_per_cm": [1472, 1481, 1491, 3024, 3110, 3137, 3754], "bonded_neighbours_Å": {"Si81": "F111 1.58, F112 1.63, O78 1.60, O115 1.61", "O85": "H119 0.97, Si61 1.64", "O115": "C114 1.44, Si81 1.61", "H119": "O85 0.97"}, "bader_charges_e": {"Si81": 3.26, "O85": -1.46, "O115": -1.39, "H119": 0.68, "sum over the atoms from the gas": -0.1}, "gap_eV": {"r²SCAN+rVV10": 6.51, "HSE06-D3(BJ)": 7.55}, "dipole_e_Å": 0.13}]}, "structures": {"about": "Positions in Å of the reacting groups and the atoms that hold them, with the vacuum along +z. The minima and saddles are r²SCAN+rVV10's. The slab is periodic in its plane, so two bonded atoms may be printed a cell apart.", "the path's start": "Si61 7.34 14.12 11.88; O78 3.85 13.42 12.31; Si81 4.78 13.44 13.65; O85 6.27 13.42 12.86; F111 5.05 14.83 14.41; F112 3.46 13.13 14.66; C114 4.70 10.81 15.04; O115 5.42 11.88 14.35; H116 4.19 11.27 15.88; H117 4.01 10.33 14.35; H118 5.46 10.10 15.38; H119 6.13 11.53 13.77", "the saddle": "Si61 7.39 14.13 11.88; O78 3.89 13.46 12.30; Si81 4.66 13.48 13.72; O85 6.34 13.42 12.90; F111 4.96 14.90 14.36; F112 3.30 13.18 14.65; C114 4.95 10.88 14.85; O115 5.49 12.14 14.41; H116 4.29 11.07 15.70; H117 4.42 10.39 14.04; H118 5.80 10.27 15.16; H119 6.34 12.42 13.60", "the path's end": "Si61 7.49 14.05 11.83; O78 3.79 13.26 12.42; Si81 4.30 13.26 13.94; O85 6.50 13.18 12.80; F111 4.91 14.65 14.38; F112 2.91 13.23 14.79; C114 4.49 10.83 15.10; O115 5.10 12.01 14.54; H116 3.77 11.10 15.87; H117 4.01 10.24 14.31; H118 5.29 10.23 15.54; H119 6.89 12.46 13.31"}, "notes_on_the_results": {"doubts": ["The path's start lies 0.69 eV above the adsorbed complex. No path up to it was converged, so a higher saddle may lie there."]}, "run_times": ["search for the lowest product with the learned potential PET-MAD and D3(BJ), 2 runs (113 to 119 atoms): 474 to 615 s each on 16 vCPUs (AMD EPYC, Intel Xeon).", "relaxations with the learned potential PET-MAD and D3(BJ) (113 atoms): 510 s on 8 vCPUs (AMD EPYC).", "search for the step's paths with the learned potential PET-MAD and D3(BJ) (119 atoms): 5,044 s on 16 vCPUs (AMD EPYC).", "starts for a second search with the learned potential PET-MAD and D3(BJ) (119 atoms): 484 s on 8 vCPUs (AMD EPYC).", "searches for saddles and their ends with a learned potential, and not DFT (119 atoms): 115 s on one shared H100.", "single points on a second search's paths with the learned potential PET-MAD and D3(BJ) (119 atoms): 250 s on 4 vCPUs (AMD EPYC).", "first guesses at the step's saddles with the learned potential PET-MAD and D3(BJ) (119 atoms): 742 s on 16 vCPUs (AMD EPYC).", "relaxations with a learned potential, and not DFT (119 atoms): 38 s on one shared H100.", "checks of the proposed structures with the learned potential PET-MAD and D3(BJ) (119 atoms): 67 s on 8 vCPUs (AMD EPYC).", "single points of a molecule or a capped cluster in HSE06-D3(BJ), ωB97M-V, r²SCAN+rVV10, in a triple-zeta basis, in PySCF, 5 runs (6 to 16 atoms): 30 to 135 s each on 8 vCPUs (AMD EPYC, Intel Xeon).", "CCSD(T) of a molecule or a capped cluster in a triple-zeta basis, with MP2 in a quadruple-zeta one, in PySCF, 2 runs (6 to 10 atoms): 15 to 84 s each on 8 vCPUs (AMD EPYC).", "CCSD(T) of a molecule or a capped cluster in a triple-zeta basis, with MP2 in a quadruple-zeta one, in PySCF, 3 runs (16 atoms): 364 to 411 s each on 16 vCPUs (AMD EPYC, Intel Xeon)."]}